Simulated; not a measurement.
{"formula": "BaZrWO6", "space_group": "P-31c", "property": "electric field gradients and quadrupole couplings", "method": {"name": "r²SCAN", "program": "dft", "known_error": "In our tests on 74 crystals, 83 quadrupole couplings of various elements lay typically 10% from the measured ones, and within 25% four times in five, though small ones can be far off."}, "notes": ["The gradients are for atoms at rest. Vzz is the tensor's principal value of largest size. A coupling is the size of eQVzz/h, for the isotope's tabulated quadrupole moment Q (Stone, IAEA, INDC(NDS)-0833, 2021).", "Spin–orbit coupling is left out, which can move the gradients at and beside W. In our tests it moved some heavy elements' by next to nothing, and Bi's in Bi₂Se₃ by over half.", "We haven't compared a gradient at W with measurement, so the known error doesn't cover it.", "The remaining notes are on the crystal's structure and ground state.", "In a wide-gap oxide of Ti, V, Nb, Ta, Mo or W, the gap in r²SCAN is typically 0 to 15% below the measured edge of absorption, by our tests."], "values": {"sites": {"Ba": {"Vzz_1e21_V_per_m2": -4.43, "asymmetry": 0.0, "isotope": "137Ba", "quadrupole_coupling_size_MHz": 25.3, "highest_NQR_line_MHz": 12.6}, "Zr": {"Vzz_1e21_V_per_m2": 2.12, "asymmetry": 0.0, "isotope": "91Zr", "quadrupole_coupling_size_MHz": 9.02, "highest_NQR_line_MHz": 2.71}, "W": {"Vzz_1e21_V_per_m2": -6.28, "asymmetry": 0.0}, "O": {"Vzz_1e21_V_per_m2": -1.88, "asymmetry": 0.56, "Vzz_axis": "towards a neighbouring Zr", "isotope": "17O", "quadrupole_coupling_size_MHz": 1.16, "highest_NQR_line_MHz": 0.331}}}, "structure": {"cell": {"a": 5.416, "c": 11.268}, "sites": [["Ba", "2b", 0, 0, 0], ["Zr", "2c", "1/3", "2/3", 0.25], ["W", "2d", "2/3", "1/3", 0.25], ["O", "12i", 0.0226, 0.4018, 0.6517]], "relaxed_in": "r²SCAN", "starting_structure": "a calculated one from the Alexandria database"}, "ground_state": {"method": "r²SCAN", "program": "dft", "energy_above_hull_meV_per_atom": 91, "magnetic_order": "none"}, "notes_on_the_results": {"notes": ["By Löwdin's projections, O's p orbital along the axis of Vzz holds 1.66 electrons, and the two across it 1.64 each on average. These counts move charge from anions to cations, so they compare only between sites with like neighbours, and to about 0.03 electron. In our tests an imbalance of under 0.2 electron followed the gradient poorly."]}, "run_times": {"this_property": ["r²SCAN single point with electric field gradients (18 atoms, 196 k-points): 16 s on 4 vCPUs (AMD EPYC).", "r²SCAN single point (18 atoms, 196 k-points): 20 s on 4 vCPUs (AMD EPYC).", "Together these used 2.4 vCPU-minutes."]}}